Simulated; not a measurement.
{"formula": "ZrAl4C4", "space_group": "P-3m1", "property": "optical response and colour of a metal", "method": {"name": "r²SCAN", "program": "dft", "known_error": "In our tests on 21 metals, its reflectance near 633 nm missed the measured one by 4 percentage points in the median, but by 19 to 28 in copper, TiN and AuAl₂, and in an earlier test by 38 in VN."}, "notes": ["The spectrum is that of independent particles, without local fields or spin–orbit coupling. The free electrons' damping isn't calculated, but taken as 0.1 eV. The transitions between bands are smeared by 0.1 eV, and their lifetimes, which would smooth peaks and dips, are left out.", "A reflectance is a flat surface's at normal incidence, and the colour is that of its mirror reflection in daylight. They and ε are means over polarisations. The film is free-standing and has that mean ε, and the sunlight is AM1.5G. The sphere is far smaller than the wavelength, and a value for a range is a mean over photon energy. The dip is the lowest clear local minimum from 390 to 750 nm, and its place is only rough.", "The lowest plasmon is taken as the first energy at which ε₁ rises through zero with an ε₂ under 2, or under 5 if that zero is sharp. The strongest peak of energy loss can lie far higher. Over 8 eV ε₁ often grazes zero, so the plasmon can be many eV wide, and another zero could have counted. Its energy hasn't been tested against measurement."], "structure": {"cell": {"a": 3.34, "c": 21.992}, "sites": [["Zr", "2d", "1/3", "2/3", 0.0618], ["Al", "2c", 0, 0, 0.1662], ["Al", "2c", 0, 0, 0.3519], ["Al", "2d", "1/3", "2/3", 0.5452], ["Al", "2d", "1/3", "2/3", 0.7314], ["C", "1a", 0, 0, 0], ["C", "1b", 0, 0, 0.5], ["C", "2c", 0, 0, 0.2542], ["C", "2d", "1/3", "2/3", 0.6323], ["C", "2d", "1/3", "2/3", 0.8747]], "relaxed_in": "r²SCAN", "starting_structure": "a calculated one from the Materials Project"}, "values": {"unscreened_plasma_energy_of_free_electrons_eV": 1.87, "least_unscreened_plasma_energy_over_polarisations_eV": 0.41, "polarisation_of_plasmon_and_onset": "across c", "lowest_plasmon_eV": 19.99, "interband_onset_eV": null, "reflectance_percent": {"450 nm": 21, "550 nm": 23, "633 nm": 36, "650 nm": 37}, "permittivity_at_633_nm": {"ε1": 6.0, "ε2": 9.7}, "dip_in_reflectance": {"wavelength_nm": 500, "reflectance_percent": 20}, "interband_ε2": {"0.5 eV": 4.3, "0.75 eV": 3.4, "1 eV": 3.8, "1.25 eV": 6.1, "1.5 eV": 6.1, "2 eV": 9.2, "3 eV": 2.9, "5 eV": 8.8}, "colour_CIELAB": {"L*": 58, "a*": 13, "b*": 7, "C*": 15}, "sunlight_absorbed_by_an_opaque_piece_percent": 71, "daylight_through_a_10_nm_film_percent": 58, "width_of_hyperbolic_range_eV": 0.31, "absorption_of_a_small_sphere_in_water_um2_per_um3": {"400 to 700 nm": 10, "700 to 1350 nm": 4.2}, "mean_interband_ε2_from_800_to_2500_nm": 4.6}, "ground_state": {"method": "r²SCAN", "program": "dft", "energy_above_hull_meV_per_atom": 18, "magnetic_order": "none"}, "notes_on_the_results": {"notes": ["The free electrons' plasma energy is 1.87 eV (2.3 across c and 0.4 along c). The plasmon is given for light polarised across c, where the crystal conducts best. That polarisation's ε₁ first rises through zero at 0.71 eV, but with an ε₂ of 3.3 that is too damped to count as a plasmon. With such a loss a zero counts only if its width is under a fifth of its energy, and this one's width is 0.18 eV, which depends on the assumed damping. The lowest zero that is sharp, or has little loss, is the plasmon at 19.99 eV.", "Up to 8 eV, the mean ε₂ of the transitions between bands has local peaks of 9.8 at 1.9 eV and 13 at 5.8 eV. For light polarised across c, the ε₂ of the transitions between bands is already over 1 at 0.3 eV, the lowest energy that is looked at, so no onset is given. A clear window, in which it stays under 1 just above the plasmon, is looked for only where the plasmon lies under 5 eV.", "Between 0.5 and 5 eV, a small sphere of it in water absorbs with its most prominent peak at 2.13 eV, where its cross-section for each volume is 17 μm² per μm³ and ε is 2.9 + 6.0i for the polarisation that absorbs most. The sphere's plasmon needs ε₁ near −3.5 and a small ε₂.", "From 0.3 eV, the lowest energy that is looked at, to 0.61 eV the crystal is hyperbolic: ε₁ is negative for one polarisation and positive for another, and in both larger in size than ε₂. The loss matters least at 0.51 eV, where ε is −11 + 6.5i across c and 12 + 6.9i along c. Its upper end is set by the negative ε₁, and just beyond it ε is −3.9 + 4.1i across c."]}, "run_times": {"this_property": ["r²SCAN single point with independent-particle optics (18 atoms, 338 k-points, 79 empty bands): 30 min on 4 vCPUs (AMD EPYC)."]}}